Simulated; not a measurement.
{"formula": "CoCuGa2", "space_group": "P4/mmm", "property": "magnetic moments under pressure", "method": {"name": "r²SCAN, from cells of slightly less and more volume with the shape and atoms relaxed, at 0 K", "program": "dft", "known_error": "In our tests of r²SCAN on three strongly magnetic metals, the net moment's fall with pressure was within 12% of the measured one in two of them, but three times too small in YFe₂, and in 29 crystals whose d ln m/d ln V was 1 or more, another meta-GGA found no magnetic order in half, and typically differed by a factor of two in the rest."}, "notes": ["The remaining notes are on the crystal's structure and ground state.", "r²SCAN puts the magnetic metals Cr, Fe and Co too low in energy beside many of their compounds, so one that has been made can seem unstable, most of all where that element is among its competing phases.", "r²SCAN can give a metal moments that are too large, or that the real one lacks, and can choose the wrong order."], "structure": {"cell": {"a": 2.962, "c": 5.676}, "sites": [["Co", "1a", 0, 0, 0], ["Cu", "1b", 0, 0, 0.5], ["Ga", "2h", 0.5, 0.5, 0.2366]], "relaxed_in": "r²SCAN", "starting_structure": "a calculated one from the Alexandria database"}, "values": {"log_moment_slope_with_log_volume": 1.46, "hydrostatic_bulk_modulus_GPa": 147}, "ground_state": {"method": "r²SCAN", "program": "dft", "energy_above_hull_meV_per_atom": 78, "magnetic_order": "antiferromagnetic"}, "notes_on_the_results": {"notes": ["With 2% less and more volume (steps of 0.02 in ln V), and the shape and atoms relaxed, in the same magnetic order, the pressure changes by +3.10 and −2.79 GPa, which is a bulk modulus of 147 GPa. Each 1% of volume changes a by 0.37% and c by 0.25%.", "The integral of the spin density's size, which is 0.30 μB per atom, changes by −2.93% when squeezed and by +2.91% when stretched, so d ln m/d ln V is 1.46."]}, "run_times": {"this_property": ["r²SCAN relaxation in a fixed cell, 7 runs (8 atoms, 864 k-points, spin-polarised): from 9 s (2 steps) to 42 s (3 steps) on 16 vCPUs, summing to 2.4 min."]}}